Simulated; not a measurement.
{"formula": "Fr2AgBiI6", "space_group": "Fm-3m", "property": "spin–orbit splittings at the band edges", "method": {"name": "r²SCAN with spin–orbit coupling", "program": "dft", "known_error": "In our tests on 11 semiconductors with no atom heavier than tellurium, r²SCAN's split-off energies were typically 5% under the measured ones (in Carrier and Wei, arXiv:cond-mat/0403409), while its gaps are usually too narrow, and its spin splittings have had only one test against measurement (Sakano et al., arXiv:1205.3005)."}, "notes": ["The bands, and so the gap, were made self-consistent with spin–orbit coupling, with no atom moved.", "The crystal has an inversion, which with time reversal keeps every level twofold, so no band's spins are split.", "The remaining notes are on the crystal's structure and ground state.", "Nearly all the compounds of Fr from which the hull is built are copies of like elements' compounds, so a missing competing phase is likelier than usual.", "r²SCAN+rVV10 puts Cu's and Ag's filled d levels too high, so such a compound's gap is typically 1 to 2 eV too narrow, and can close.", "With spin–orbit coupling a gap in r²SCAN+rVV10 is usually too narrow, so it needn't be nearer the real one than the gap without."], "structure": {"cell": {"a": 12.039}, "sites": [["Fr", "8c", 0.25, 0.25, 0.25], ["Ag", "4a", 0, 0, 0], ["Bi", "4b", 0.5, 0.5, 0.5], ["I", "24e", 0.246, 0, 0]], "relaxed_in": "r²SCAN+rVV10", "starting_structure": "a guess, made by putting other elements into another crystal's structure, with its cell estimated from like compounds, by learned potentials and a fit to DFT's volumes"}, "values": {"r²SCAN_gap_without_the_coupling_eV": 1.05, "r²SCAN_gap_with_the_coupling_eV": 0.83, "valence_top_at": "X", "conduction_bottom_at": "L", "valence_spin_splitting_meV": 0, "valence_spin_splitting_coefficient_α_eV_Å": 0, "conduction_spin_splitting_meV": 0, "conduction_spin_splitting_coefficient_α_eV_Å": 0}, "ground_state": {"method": "r²SCAN+rVV10", "program": "dft", "energy_above_hull_meV_per_atom": 11, "magnetic_order": "none"}, "notes_on_the_results": {"notes": ["Without the coupling, the conduction edge at L has three levels within 2.50 eV. With it, the second pair of levels there lies 2.24 eV higher than the first, and the third 3.10 eV higher. The closest fit to one threefold level has a split-off energy of 1.35 eV. That doesn't count as a value, since levels so far apart may be unrelated, and fit by chance.", "Without the coupling, the valence edge isn't a threefold level that lies clear of the other bands, so it gets no split-off energy."]}, "run_times": {"this_property": ["r²SCAN single point, 2 runs (10 atoms): 15 s (3×3×3 k-mesh) and 23 s (5×5×5 k-mesh) on 4 vCPUs (Intel Xeon).", "r²SCAN single point with band energies, 3 runs (10 atoms, 3×3×3 k-mesh): from 31 s (bands at 22 k-points) to 39 s (bands at 21 k-points) on 4 vCPUs (Intel Xeon), summing to 1.7 min.", "r²SCAN+SOC single point with band energies (10 atoms, 3×3×3 k-mesh, with a search for the band edges over many further k-points): 86 s on 16 vCPUs (AMD EPYC).", "Together these used 32 vCPU-minutes."]}}